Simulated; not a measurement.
{"material": "amorphous SiO₂/largely crystalline HfO₂ with an oxide layer of 50% Dy and 50% La", "family": "dipole layers between amorphous silica and largely crystalline hafnia", "design": {"dopant": "La", "codopant": "Dy", "share": 50}, "added_cations_1e14_per_cm2": {"Dy": 3.63, "La": 3.63}, "method": "Learned potentials made this structure. NEP89 quenched the two films, and PET-MAD relaxed them, and then, with every mass set to 25 u, melted the middle of the stack at 5000 K, held it at 3200 K for 4.5 ps, cooled it to 1400 K in 9 ps and then to 100 K, and relaxed it. r²SCAN in our DFT code at 500 eV (PAW, Γ point, dipole correction) then relaxed it for up to 12 steps, towards 0.12 eV/Å. Atoms tagged 0 stayed where the potentials put them, and those tagged 2 moved as one body. The undoped stacks' and crystalline oxides' values were calculated beforehand in our DFT code, with the same PAW files. A threshold shift is the vacuum step of a blank, which is the same stack with a layer of HfO₂, less this stack's. The learned potential is poor for open 4f shells, so it melted Y in place of Dy, and only the DFT relaxation tells the two apart. There Dy is trivalent, with its 4f electrons held in the core, so their levels are left out of the gap.", "check_against_measurements": "This method missed its check: for six elements, differences between mean shifts were 0.32 V off, where 0.25 was allowed and predicting no change gives 0.44. That supports a large change's direction, and not its size. The other quantities are unchecked. Measured with Dy alone, in other stacks: about −0.25 V from a 1 nm cap, of which an unknown share reached the interface (Van Elshocht et al., Journal of Vacuum Science and Technology B 27, 209, 2009).", "limits": "There is no silicon channel, gate metal or fixed charge, and the layer was put at the interface by hand. The potentials have no explicit long-range electrostatics. PET-MAD's energies favour large dipoles more than r²SCAN's do, so it probably exaggerates differences between layers. The slab's free faces can set its gap. The melt's height is fixed by an assumed volume for each oxide, which the added thickness mostly repeats.", "note": "This is one small glass. Its step scatters from glass to glass by 0.6 to 1.2 V, depending on the layer, so only the mean of many is a prediction. A state's shares are as our DFT code divides it among the atoms, and another division would give other shares.", "caution": "Some of these results are doubtful; see the notes after them.", "zero_of_the_shifts": "The blank only adds HfO₂ to HfO₂, which should shift nothing, yet its vacuum step lies 0.26 ± 0.05 V from that of the stack with no layer, for an unknown cause. So the zero of these shifts is unsure by about that much, and those from the blank were mostly more negative than the measured ones.", "threshold_shift_of_all_cells_V": {"mean": -0.479, "standard_error": 0.073, "cells": 128, "mean_from_the_stack_with_no_layer": -0.215}, "r2SCAN": {"vacuum_step_hafnia_less_silica_eV": -1.866, "slab_gap_eV": 3.523, "highest_filled_state_shares": {"O": 0.95, "Si": 0.0, "Hf": 0.03, "La": 0.0, "Dy": 0.01}, "lowest_empty_state_shares": {"O": 0.4, "Si": 0.0, "Hf": 0.59, "La": 0.0, "Dy": 0.0}, "threshold_shift_V": 0.59, "largest_force_left_eV_per_angstrom": 0.069, "dopants": {"Dy": {"effective_coordination_number": 5.55, "oxygen_bond_angstrom": 2.279, "share_of_its_oxygens_on_Si": 0.28, "share_of_its_oxygens_on_Hf": 0.84}, "La": {"effective_coordination_number": 5.14, "oxygen_bond_angstrom": 2.395, "share_of_its_oxygens_on_Si": 0.71, "share_of_its_oxygens_on_Hf": 0.41}}, "Si_O_Si_bridges": 38, "oxygens_on_one_Si": 20, "O_O_bonds": 0}, "structure_from_the_learned_potentials": {"cell_angstrom": [10.5, 10.5, 29.0], "elements": "O O O O O O Si O Si Si Si O O O O O Si Si Si O O O O O O Si Si Si O O O Si O O O O Si O O O O Si O O O O Si Si O O Si Si O O Si O O O O O Si Si Si Si O O O Si O O O Si O O Hf O O Hf Hf Hf O O O Hf O O O O Hf O O O Hf O O Hf O O O O Hf O Hf O O Hf O O O O O O Hf Hf Hf O Hf Hf O O O Hf Hf O Hf O O O Hf O Hf O O O O O O O O Hf Hf O O Hf La O La O O O O Dy Dy La Dy O O Dy O La O O O O", "tags": "01000110010010111010110110011101111010000110111101110000110000011010101022221112112112212212212122211122122221112211111112221112121121212122221111111111111111111111", "positions_angstrom": [[2.609, 7.785, 8.146], [6.618, 6.939, 12.035], [5.663, 5.964, 8.363], [4.306, 8.141, 6.198], [8.296, 1.01, 6.035], [4.374, 8.274, 11.139], [9.475, 3.073, 14.422], [8.242, 5.737, 7.358], [5.286, 4.387, 8.297], [10.238, 4.629, 11.775], [10.488, 8.053, 6.312], [6.395, 3.799, 7.288], [2.605, 3.802, 9.923], [2.153, 3.563, 5.578], [5.231, 3.9, 9.827], [1.234, 9.707, 9.358], [2.421, 9.565, 13.437], [8.825, 5.439, 5.872], [1.274, 8.121, 9.018], [3.838, 4.085, 7.635], [4.167, 1.609, 9.438], [3.696, 10.284, 12.61], [0.274, 1.742, 5.868], [7.946, 3.648, 14.656], [5.044, 2.201, 14.437], [6.728, 1.001, 6.365], [0.624, 3.317, 6.112], [4.606, 3.458, 13.494], [7.795, 6.959, 9.624], [9.847, 0.648, 10.613], [6.477, 1.127, 7.993], [5.333, 0.507, 9.039], [0.892, 5.536, 12.452], [5.739, 0.042, 10.552], [5.908, 4.487, 13.314], [6.797, 8.0, 7.382], [1.132, 3.374, 9.23], [1.538, 8.068, 5.794], [9.853, 0.628, 8.062], [2.889, 5.972, 6.123], [6.051, 10.086, 5.941], [1.323, 7.578, 17.238], [1.303, 1.782, 9.286], [4.785, 4.361, 5.218], [4.13, 2.964, 11.953], [2.819, 10.11, 14.958], [3.981, 2.968, 10.333], [0.296, 0.519, 9.357], [9.567, 6.902, 5.574], [1.351, 7.252, 10.347], [4.966, 9.632, 11.698], [8.015, 6.864, 11.23], [9.976, 4.324, 5.542], [4.895, 9.647, 8.263], [7.15, 6.618, 8.175], [6.222, 2.207, 5.381], [0.867, 9.864, 13.118], [2.488, 7.933, 13.321], [7.487, 4.775, 5.109], [0.604, 3.731, 7.667], [3.409, 4.463, 6.101], [5.507, 8.925, 6.944], [6.265, 3.812, 5.667], [6.99, 4.98, 14.452], [2.242, 8.905, 17.562], [0.049, 7.833, 7.964], [0.09, 3.984, 10.312], [2.859, 7.511, 6.563], [8.89, 5.517, 11.552], [9.984, 9.557, 5.963], [10.356, 3.633, 15.653], [9.77, 0.587, 6.456], [8.824, 3.512, 21.877], [1.831, 8.763, 21.884], [7.074, 10.176, 22.362], [3.574, 1.117, 23.891], [0.044, 2.029, 19.597], [5.062, 0.5, 19.048], [1.975, 2.457, 19.925], [5.326, 2.264, 23.465], [0.497, 7.683, 15.911], [3.412, 4.734, 20.28], [3.579, 8.808, 23.842], [2.285, 0.41, 16.803], [5.514, 8.916, 18.51], [1.827, 6.041, 22.074], [7.077, 6.367, 23.886], [1.62, 3.876, 18.548], [7.076, 4.926, 22.361], [1.826, 3.513, 21.88], [6.227, 5.165, 15.864], [5.329, 3.51, 21.878], [3.575, 10.176, 22.366], [8.628, 1.682, 17.436], [8.826, 8.76, 21.88], [8.657, 5.612, 19.38], [0.077, 6.367, 23.889], [5.324, 0.789, 22.076], [7.076, 1.118, 23.887], [8.381, 6.378, 17.675], [10.467, 2.597, 17.447], [2.007, 2.344, 16.58], [8.825, 2.264, 23.462], [3.577, 3.558, 23.836], [0.248, 0.527, 16.745], [1.828, 7.512, 23.466], [1.826, 0.79, 22.076], [0.075, 1.118, 23.889], [3.578, 6.365, 23.887], [2.089, 0.616, 18.88], [8.424, 9.235, 17.689], [3.767, 9.898, 20.294], [0.076, 10.177, 22.365], [3.576, 4.926, 22.36], [8.566, 9.052, 19.633], [7.22, 10.435, 20.183], [5.16, 3.943, 19.476], [1.846, 5.793, 19.417], [4.412, 0.63, 17.164], [4.607, 3.77, 17.587], [3.972, 2.135, 19.831], [5.327, 7.513, 23.462], [1.826, 2.263, 23.464], [0.075, 8.809, 23.84], [5.14, 7.691, 19.948], [7.443, 7.44, 19.984], [6.317, 2.186, 18.957], [8.826, 0.788, 22.074], [1.875, 9.189, 19.647], [5.324, 8.761, 21.877], [7.156, 8.049, 13.686], [9.097, 3.886, 18.468], [5.327, 6.038, 22.072], [10.481, 9.741, 20.236], [7.074, 8.809, 23.837], [0.059, 5.377, 20.272], [7.076, 3.56, 23.838], [9.322, 1.461, 14.5], [0.073, 3.56, 23.835], [0.076, 4.928, 22.362], [8.827, 7.513, 23.465], [8.827, 6.04, 22.074], [3.082, 7.41, 19.864], [8.823, 10.484, 16.179], [0.093, 7.423, 13.707], [6.138, 9.685, 12.877], [6.53, 2.707, 16.546], [8.719, 9.131, 14.504], [9.888, 3.431, 12.87], [3.437, 4.317, 14.202], [0.622, 7.517, 18.766], [5.116, 10.454, 14.872], [8.377, 2.288, 19.857], [3.083, 6.483, 11.558], [2.931, 4.246, 16.331], [2.201, 6.179, 17.356], [5.94, 8.275, 15.234], [6.512, 7.107, 17.091], [6.948, 0.56, 15.764], [9.19, 0.127, 12.561], [5.387, 6.063, 18.843], [8.812, 8.11, 12.01], [7.11, 4.511, 20.218], [7.966, 6.259, 14.255]]}, "structure_after_r2SCAN": {"cell_angstrom": [10.5, 10.5, 29.0], "elements": "O O O O O O Si O Si Si Si O O O O O Si Si Si O O O O O O Si Si Si O O O Si O O O O Si O O O O Si O O O O Si Si O O Si Si O O Si O O O O O Si Si Si Si O O O Si O O O Si O O Hf O O Hf Hf Hf O O O Hf O O O O Hf O O O Hf O O Hf O O O O Hf O Hf O O Hf O O O O O O Hf Hf Hf O Hf Hf O O O Hf Hf O Hf O O O Hf O Hf O O O O O O O O Hf Hf O O Hf La O La O O O O Dy Dy La Dy O O Dy O La O O O O", "tags": "01000110010010111010110110011101111010000110111101110000110000011010101022221112112112212212212122211122122221112211111112221112121121212122221111111111111111111111", "positions_angstrom": [[2.609, 7.785, 8.146], [6.519, 6.621, 11.906], [5.663, 5.964, 8.363], [4.306, 8.141, 6.198], [8.296, 1.01, 6.035], [4.37, 8.112, 10.877], [9.349, 2.753, 14.275], [8.242, 5.737, 7.358], [5.286, 4.387, 8.297], [10.197, 4.38, 11.703], [10.488, 8.053, 6.312], [6.395, 3.799, 7.288], [2.567, 3.78, 9.888], [2.153, 3.563, 5.578], [5.178, 3.884, 9.824], [1.2, 9.658, 9.411], [2.281, 9.292, 13.172], [8.825, 5.439, 5.872], [1.266, 8.086, 9.02], [3.838, 4.085, 7.635], [4.14, 1.596, 9.29], [3.561, 10.051, 12.403], [0.274, 1.742, 5.868], [7.833, 3.346, 14.508], [4.904, 1.87, 14.287], [6.728, 1.001, 6.365], [0.624, 3.317, 6.112], [4.49, 3.151, 13.372], [7.835, 6.891, 9.59], [9.884, 0.729, 10.609], [6.477, 1.127, 7.993], [5.322, 0.505, 9.006], [0.903, 5.239, 12.327], [5.672, 0.023, 10.528], [5.785, 4.179, 13.189], [6.797, 8.0, 7.382], [1.122, 3.293, 9.183], [1.538, 8.068, 5.794], [9.853, 0.628, 8.062], [2.889, 5.972, 6.123], [6.051, 10.086, 5.941], [1.074, 7.056, 16.971], [1.381, 1.712, 9.188], [4.785, 4.361, 5.218], [4.05, 2.696, 11.832], [2.619, 9.774, 14.71], [3.932, 2.896, 10.243], [0.314, 0.503, 9.348], [9.567, 6.902, 5.574], [1.299, 7.152, 10.308], [4.877, 9.459, 11.528], [7.945, 6.638, 11.165], [9.976, 4.324, 5.542], [4.895, 9.647, 8.263], [7.15, 6.618, 8.175], [6.222, 2.207, 5.381], [0.728, 9.549, 12.833], [2.431, 7.671, 13.099], [7.487, 4.775, 5.109], [0.604, 3.731, 7.667], [3.409, 4.463, 6.101], [5.507, 8.925, 6.944], [6.265, 3.812, 5.667], [6.855, 4.662, 14.337], [2.027, 8.36, 17.298], [0.049, 7.833, 7.964], [-0.002, 3.778, 10.229], [2.859, 7.511, 6.563], [8.893, 5.355, 11.523], [9.984, 9.557, 5.963], [10.243, 3.254, 15.522], [9.77, 0.587, 6.456], [8.54, 2.929, 21.587], [1.547, 8.18, 21.594], [6.79, 9.594, 22.073], [3.29, 0.534, 23.602], [-0.201, 1.527, 19.347], [4.838, -0.052, 18.793], [1.74, 1.91, 19.667], [5.042, 1.681, 23.175], [0.261, 7.22, 15.646], [3.124, 4.154, 19.996], [3.296, 8.225, 23.553], [2.053, -0.116, 16.575], [5.249, 8.365, 18.255], [1.543, 5.458, 21.785], [6.793, 5.785, 23.597], [1.348, 3.335, 18.288], [6.792, 4.344, 22.071], [1.543, 2.93, 21.59], [6.078, 4.783, 15.743], [5.045, 2.927, 21.588], [3.291, 9.593, 22.076], [8.419, 1.135, 17.3], [8.542, 8.178, 21.591], [8.398, 5.052, 19.132], [-0.207, 5.784, 23.599], [5.04, 0.207, 21.787], [6.792, 0.535, 23.597], [8.262, 5.96, 17.498], [10.252, 2.074, 17.233], [1.784, 1.801, 16.373], [8.541, 1.682, 23.172], [3.293, 2.976, 23.547], [0.015, -0.002, 16.512], [1.544, 6.929, 23.177], [1.542, 0.208, 21.786], [-0.209, 0.536, 23.6], [3.294, 5.783, 23.598], [1.799, 0.068, 18.649], [8.069, 8.69, 17.401], [3.496, 9.339, 20.016], [-0.208, 9.595, 22.075], [3.292, 4.344, 22.071], [8.29, 8.47, 19.341], [6.956, 9.87, 19.895], [4.889, 3.399, 19.19], [1.569, 5.25, 19.132], [4.174, 0.087, 16.933], [4.354, 3.238, 17.312], [3.72, 1.57, 19.557], [5.043, 6.93, 23.173], [1.542, 1.681, 23.175], [-0.209, 8.226, 23.55], [4.848, 7.122, 19.667], [7.144, 6.892, 19.725], [6.058, 1.647, 18.692], [8.542, 0.205, 21.785], [1.6, 8.642, 19.371], [5.04, 8.178, 21.588], [6.996, 7.757, 13.558], [8.778, 3.354, 18.186], [5.043, 5.456, 21.782], [10.188, 9.186, 19.952], [6.79, 8.227, 23.547], [-0.212, 4.831, 19.996], [6.792, 2.978, 23.549], [9.155, 1.145, 14.334], [-0.211, 2.977, 23.546], [-0.208, 4.345, 22.072], [8.543, 6.93, 23.176], [8.543, 5.457, 21.785], [2.804, 6.846, 19.609], [8.588, 10.011, 15.994], [0.002, 7.156, 13.406], [6.007, 9.405, 12.738], [6.389, 2.31, 16.341], [8.583, 8.801, 14.313], [9.801, 3.186, 12.765], [3.289, 3.976, 14.045], [0.371, 7.001, 18.496], [4.906, 10.096, 14.689], [8.116, 1.714, 19.573], [3.099, 6.282, 11.362], [2.646, 3.728, 16.087], [1.919, 5.643, 17.092], [5.746, 7.943, 15.066], [6.369, 6.731, 16.885], [6.759, 0.18, 15.536], [9.015, -0.124, 12.364], [5.131, 5.522, 18.566], [8.663, 7.923, 11.905], [6.825, 3.954, 19.952], [7.78, 5.976, 14.171]]}, "notes_on_the_results": {"known_limit": "Where our DFT code holds a lanthanide's 4f shell in the core, it uses pslibrary's PAW files with an added f projector. That projector was set by agreement with VASP, so a repeat in VASP isn't wholly independent. "}, "run_times": ["melt and quench of 2 cells with the learned potential PET-MAD, 64 runs (164 atoms): 2,774 to 5,912 s each on 4 vCPUs (AMD EPYC, Intel Xeon).", "r²SCAN relaxation in our DFT code, 128 runs (164 atoms): 111 to 2,070 s each on 16 vCPUs (AMD EPYC, Intel Xeon).", "HSE06 single point in our DFT code, 4 runs (164 atoms): 469 to 1,177 s each on 16 vCPUs (AMD EPYC, Intel Xeon)."]}